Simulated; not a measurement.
{"formula": "CuInSe2", "space_group": "I-42d", "property": "relaxed structure and ground state", "method": {"name": "vdW-DF2", "program": "VASP 6.6.1", "in_general": "The crystal is relaxed with density functional theory in VASP, a plane-wave PAW code, using vdW-DF2, a nonlocal van der Waals functional, with spin. DFT starts from a learned potential's guess (PET-MAD or PET-OMat) where that lies near the starting structure, and from the starting structure too where the guess goes far. A few collinear magnetic orders are tried wherever a moment survives, and the relaxation keeps the starting symmetry unless such an order lowers it. All this is at 0 K, for perfectly ordered crystals, without zero-point energy, spin–orbit coupling or a Hubbard U. VASP gives the energies, forces and stresses, and our own optimiser moves the atoms and the cell, with the stress corrected for the finite cutoff."}, "values": {"volume_Å3_per_atom": 27.97, "density_g_per_cm3": 4.99, "formation_energy_eV_per_atom": -0.459, "band_gap_eV": 0.0, "magnetic_order": "none"}, "structure": {"cell": {"a": 6.056, "c": 12.202}, "sites": [["Cu", "4a", 0, 0, 0], ["In", "4b", 0, 0, 0.5], ["Se", "8d", 0.2212, 0.25, 0.125]], "relaxed_in": "vdW-DF2", "starting_structure": "a measured one from the Crystallography Open Database", "before_relaxation": {"space_group": "I-42d", "cell": {"a": 5.784, "c": 11.621}, "sites": [["Cu", "4a", 0, 0, 0], ["In", "4b", 0, 0, 0.5], ["Se", "8d", 0.2274, 0.25, 0.125]]}}, "measured": ["Measured at 293 K: a = 5.784 Å and c = 11.621 Å (Souilah et al., Journal of Solid State Chemistry, 2010; COD 1563481). The relaxed volume is 15.1% larger. In the measured cell, the relaxed fractional coordinates put every atom within 0.04 Å of its measured place."], "notes_on_the_results": {"notes": ["Relaxed CuInSe₂: space group I-42d, 8 atoms in the primitive cell, 27.97 Å³ per atom, 4.99 g/cm³", "Neighbours: Cu has 4 Se at 2.53 Å [CuSe₄ tetrahedron]. In has 4 Se at 2.73 Å [InSe₄ tetrahedron]. Se has 2 Cu at 2.53 Å and 2 In at 2.73 Å.", "Formation energy: −0.459 eV per atom, from fcc Cu (space group Fm-3m), tetragonal In (space group I4/mmm) and trigonal Se (space group P3_121).", "Magnetism: no moments. No lower state came from starting with parallel spins.", "Band gap (vdW-DF2): none, or under 0.05 eV, as the valence and conduction bands touch or nearly do. They are at most 0.01 eV apart, and the search goes no further. The density of states at the Fermi level, averaged over about 0.1 eV, is under 0.02 per eV per atom."]}, "run_times": {"this_calculation": ["VASP, vdW-DF2 single point, 4 runs (8 atoms): from 30 s (147 k-points, light settings) to 92 s (147 k-points, spin-polarised, light settings) on 16 vCPUs, summing to 3.3 min.", "The learned potential PET-OMat, finite-difference Hessian to precondition DFT's relaxation (8 atoms): 18 s on 4 vCPUs (AMD EPYC).", "VASP, vdW-DF2 relaxation (8 atoms, 5×5×5 k-mesh, 3 steps): 3.5 min on 16 vCPUs (AMD EPYC).", "VASP, vdW-DF2 single point with band energies (8 atoms, 200 k-points, bands at 269 k-points): 6.8 min on 16 vCPUs (AMD EPYC).", "Together these used 3.6 vCPU-hours."]}}